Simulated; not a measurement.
{"step": "CCCC(CF2)O* → CCCC(CF)O* + F*", "face": "η₂-CuAl(001)", "about": "Part of a network of reactions for the thermal atomic layer deposition of CuAl on itself. The slab was cut from the crystal at rev-vdW-DF2's lattice (a = 12.064, b = 4.085, c = 6.914 Å), and is 11.3 Å thick, with its lowest 70% of atoms held and Al and Cu outermost. That cell is monoclinic, with β = 124.9°. In rev-vdW-DF2 it had the lowest surface energy of 43 endings of 6 low-index faces that aren't polar, each in its smallest cell, at chemical potentials midway between those of the film's equilibria with its two neighbouring solids. In rev-vdW-DF2's tests of this slab with Cl, CO and an adatom, a finer k-mesh than the energies' moved an energy of adsorption by up to 0.02 eV (1.6%), a wider cell (where the site was the same) by 0.01 eV (1.1%), and more held layers by 0.05 eV (3.6%), where the percentages are of those energies' mean size. The film is taken to be this form of the crystal, though it may grow in another, or be amorphous.", "method": "Plane-wave PAW DFT in our DFT code. rev-vdW-DF2 made the structures and vibrations, from starts that learned potentials proposed, and r²SCAN+rVV10, optB88-vdW and RPBE are single points on those structures. optB88-vdW is close kin to rev-vdW-DF2, so their agreement shows little, and RPBE has no dispersion, so it binds large fragments too weakly. A star marks what is adsorbed. Each fragment is alone in its cell on a clean face, where a film that grows is crowded and rough. Energies are electronic, with no zero-point energy unless they say so. The slab is Al60Cu55, with its lowest 80 atoms held, in a cell of 1.23 nm² by 27.5 Å, with a dipole correction. Its k-mesh is 2×2 shifted for structures and 3×3 shifted for energies, which are extrapolated from a Gaussian smearing of 0.2 eV. Each energy had a search for lower electronic states. rev-vdW-DF2's also tested for a magnet, and the other methods have spin only where it found one. Wavenumbers are with the slab held still, so by the reduced mass the stretch of a bond to one of its atoms is too low, by up to about half where that atom is much the lighter. Reactants and products are each at their lowest found, and apart, from runs that aren't among those timed here. Atoms count as bonded within 1.22 times the sum of their covalent radii plus 0.1 Å, and hollows of different stacking aren't told apart.", "search": "The learned potential PET-MAD began 18 scans and 40 guesses with the bonds half made, and refined the lowest, which it also tried at 24 other places. Another learned potential climbed from 32 copies of the lowest tops. DFT tried 2 of the lowest paths, and a lower one may exist. Moves between sites and conformers are taken to be faster than the step. One calculator jumped between all these structures, which is the likely cause of any warning on its trajectory's energy.", "known_errors": ["Against 15 barriers of small molecules on Ru, Rh, Ir and NiAl, derived from measurements (three are those of functionals that match molecular beams, one of them RPBE), the mean absolute error was 0.41 eV (46% of the mean size) in rev-vdW-DF2, 0.50 (55%) in r²SCAN+rVV10, 0.35 (39%) in optB88-vdW and 0.16 (18%) in RPBE. On average rev-vdW-DF2 put the 7 from the gas 0.56 eV (77%) too low, the 5 splittings on the surface 0.29 eV (31%) too low and the 3 recombinations 0.28 eV (22%) too high. In rev-vdW-DF2, 29 differences between them of over 0.2 eV (0.87 on average) were 58% off, and 86% had the right sign. So rev-vdW-DF2 missed our pass mark (0.2 eV and 25%, with differences under 50% off and 85% right in sign). RPBE met it. Trends between faces are barely tested. No measured case had a halogen, a precursor or a large ligand, or was on Mo or a silicide.", "A random 162 steps were searched again on PET-MAD alone, about three times as hard and from another seed. In rev-vdW-DF2 its top was over 0.1 eV lower (about 14% of a typical barrier) in 24, and that much higher in 11. Only 10 of the lower ones were converged saddles that lead to the products, and those were at most 0.5 eV lower.", "As a test of the program alone, VASP made r²SCAN+rVV10 single points on the same structures for 1099 steps of smaller fragments without spin. Its barriers differed from our DFT code's by a mean 0.004 eV (0.6% of their mean size), and by at most 0.03."], "outcome": "The top is a saddle that was converged on DFT's forces, with a negative curvature along its mode. DFT relaxations from its two sides gave the structures before and after it. Those could stop at 0.05 eV/Å, so either may be a shelf and no true minimum. The saddle's mode hardly changes the reacting C–F distance, so it's mainly another motion, such as a turn, a slide or an approach to the slab.", "top_above_the_reactants_eV": {"rev-vdW-DF2": 0.23, "r²SCAN+rVV10": 0.34, "optB88-vdW": 0.23, "RPBE": 0.31, "range": "0.11 eV, 40% of their mean size (0.11 eV without RPBE)"}, "reaction_energy_eV": {"rev-vdW-DF2": -1.6, "r²SCAN+rVV10": -1.32, "optB88-vdW": -1.86, "RPBE": -1.53, "range": "0.54 eV, 34% of their mean size (0.54 eV without RPBE)", "signs": "agree"}, "rates": {"about": "By transition-state theory, at kT/h over the highest in free energy of the top and the two sides, with no tunnelling, diffusion or count of equivalent paths. Where two fragments meet, a constant is per site, and is to be multiplied by both coverages. The adsorbate's atoms vibrate harmonically on a rigid slab, with imaginary modes and those under 50 cm⁻¹ raised to that, which understates the entropy of what is loosely bound.", "°C": [200, 300, 400], "forward": {"rev-vdW-DF2_zero_point_change_to_the_top_eV": -0.01, "rev-vdW-DF2_prefactor_over_the_top_at_300_°C_per_s": "2.1e+12", "log10_rate_constant_per_s": {"rev-vdW-DF2": [10.0, 10.4, 10.7], "r²SCAN+rVV10": [8.7, 9.4, 9.8], "optB88-vdW": [10.0, 10.4, 10.7], "RPBE": [9.0, 9.6, 10.0], "range": [1.3, 1.0, 0.9], "range_without_RPBE": [1.3, 1.0, 0.9]}}, "backward": {"rev-vdW-DF2_zero_point_change_to_the_top_eV": 0.03, "rev-vdW-DF2_prefactor_over_the_top_at_300_°C_per_s": "1.5e+12", "log10_rate_constant_per_s": {"rev-vdW-DF2": [-7.5, -4.1, -1.7], "r²SCAN+rVV10": [-5.8, -2.7, -0.5], "optB88-vdW": [-10.3, -6.4, -3.7], "RPBE": [-7.7, -4.3, -1.8], "range": [4.5, 3.7, 3.2], "range_without_RPBE": [4.5, 3.7, 3.2]}}}, "in_rev-vdW-DF2": {"apart": {"CCCC(CF2)O*": "C to 2 Al and 2 Cu; C to 1 Al and 1 Cu; C to 1 Al (×2); O to 1 Al", "CCCC(CF)O*": "C to 2 Al; C to 1 Al (×2); O to 1 Al; C to 1 Al and 1 Cu", "F*": "F to 1 Al"}, "along_the_path": {"before": {"eV_against_the_top_on_the_structures_mesh": 0.0, "parting_C6–F8_Å": 1.4, "bonded": "C to 1 Al and 1 Cu; C to 1 Al (×2); O to 1 Al; C to 1 Cu"}, "top": {"eV_against_the_top_on_the_structures_mesh": 0.0, "parting_C6–F8_Å": 1.42, "bonded": "C to 1 Al and 1 Cu; C to 1 Al (×2); O to 1 Al; C to 1 Cu"}, "after": {"eV_against_the_top_on_the_structures_mesh": -0.38, "parting_C6–F8_Å": 2.81, "bonded": "C to 1 Al and 1 Cu; C to 1 Al (×2); O to 1 Al; C to 1 Cu; F to 1 Al"}}, "at_the_top": {"bonds_to_the_slab_Å": {"C1–Al(s)": [1.93], "C1–Cu(s)": [2.16], "C2–Al(s)": [2.48], "C3–Al(s)": [2.01], "O5–Al(s)": [1.8], "C6–Cu(s)": [2.11]}, "own_bonds_Å": {"C1–C2": 1.28, "C2–C3": 1.36, "C3–C4": 1.38, "C4–O5": 1.34, "C4–C6": 1.49, "C6–F7": 1.37, "C6–F8": 1.42}, "bader_charge_e": -2.74, "bader_charges_e": {"C1": -0.73, "C2": -0.37, "C3": -0.52, "C4": 0.66, "O5": -1.33, "C6": 0.85, "F7": -0.63, "F8": -0.66}, "work_function_eV": {"clean": 4.09, "with_it": 4.95}, "d_band_centre_of_the_bonded_atoms_when_clean_eV": -3.45, "largest_move_of_a_slab_atom_Å": 0.39, "wavenumbers_cm-1": "16 109 135 157 177 203 269 272 301 396 420 464 486 520 545 638 661 757 917 1005 1143 1205 1498 1798", "structure_Å": "C1 0.00 0.00 1.35; C2 1.21 -0.01 1.76; C3 2.53 -0.35 1.81; C4 3.71 0.33 2.01; O5 4.89 -0.28 1.78; C6 3.82 1.82 2.07; F7 4.65 2.29 3.05; F8 2.54 2.36 2.36; Cu(s) -0.26 -1.67 0.00; Al(s) -1.40 0.65 0.19; Al(s) 2.37 -1.55 0.21; Al(s) 5.54 0.06 0.13; Cu(s) 4.46 2.42 0.15"}}, "doubts": ["Some of these results are doubtful; see the notes after them."], "notes_on_the_results": {"doubts": ["CCCC(CF)O* moves an atom of the slab by 1.28 Å, so it doesn't simply lie on the face as that was cut.", "On a rigid slab the saddle has no imaginary mode, so its lowest one is left out of the rates."]}, "run_times": ["a search for a fragment's poses with the learned potential PET-MAD (123 atoms): 844 s on 16 vCPUs (Intel Xeon).", "a search for a step's saddles with the learned potential PET-MAD (123 atoms): 1,157 s on 16 vCPUs (AMD EPYC).", "rev-vdW-DF2 search for a saddle and its ends in our DFT code, with the learned potential PET-MAD choosing the steps (123 atoms): 1,096 s on 16 vCPUs (Intel Xeon).", "rev-vdW-DF2 relaxation of a slab in our DFT code (115 atoms): 109 s on 16 vCPUs (Intel Xeon).", "rev-vdW-DF2 single point on a slab in our DFT code, with a search for lower electronic states, 3 runs (115 to 123 atoms): 61 to 696 s each on 16 vCPUs (Intel Xeon).", "r²SCAN+rVV10 single point on a slab in our DFT code, with a search for lower electronic states, 2 runs (115 to 123 atoms): 171 to 311 s each on 16 vCPUs (AMD EPYC).", "optB88-vdW single point on a slab in our DFT code, with a search for lower electronic states, 2 runs (115 to 123 atoms): 60 to 266 s each on 16 vCPUs (AMD EPYC, Intel Xeon).", "RPBE single point on a slab in our DFT code, with a search for lower electronic states, 2 runs (115 to 123 atoms): 43 to 167 s each on 16 vCPUs (AMD EPYC, Intel Xeon).", "searches for saddles and their ends with a learned potential, and not DFT (123 atoms): 10 s on one shared H100.", "rev-vdW-DF2 force constants of an adsorbate by finite differences in our DFT code, 2 runs (123 atoms): 853 to 966 s each on 16 vCPUs (AMD EPYC, Intel Xeon)."]}